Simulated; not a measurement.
{"formula": "ZnAl2S4", "space_group": "Pm", "property": "refractive index and optical absorption", "method": {"name": "r²SCAN by independent particles, moved to HSE06's gap, without excitons, local fields, phonons or spin–orbit coupling", "program": "dft", "known_error": "In our tests on 54 crystals with direct gaps over 1.2 eV, it missed the refractive index measured below the gap by 3% on average, while Abbe numbers were about a quarter too high, and absorption near the edge was often only half the measured."}, "notes": ["The onsets share the error of HSE06's gap. In our tests on 150 semiconductors to which it gave 1 to 4 eV, HSE06 missed the measured gap by 0.3 eV on average, and was up to about 1 eV too narrow in ionic ones.", "The remaining notes are on the crystal's structure and ground state.", "The gap in r²SCAN is typically 20 to 30% too narrow, by our tests."], "structure": {"cell": {"a": 6.11, "b": 3.658, "c": 6.55, "beta": 90.26}, "sites": [["Zn", "1a", 0, 0, 0], ["Al", "1b", 0.011, 0.5, 0.4834], ["Al", "1b", 0.4666, 0.5, 0.8045], ["S", "1a", 0.3791, 0, 0.9956], ["S", "1a", 0.8598, 0, 0.3278], ["S", "1b", 0.3672, 0.5, 0.487], ["S", "1b", 0.8548, 0.5, 0.8112]], "relaxed_in": "r²SCAN", "starting_structure": "a calculated one from the Materials Project"}, "values": {"refractive_index_at_long_wavelengths": 2.2, "electronic_permittivity": 4.84, "refractive_index_at_589_nm": 2.27, "refractive_index_at_589_nm_by_polarisation": {"along b": 2.23, "nearly perpendicular to the ab plane": 2.28, "at 5° from a": 2.31}, "birefringence_at_long_wavelengths": 0.063, "birefringence_at_589_nm": 0.074, "abbe_number": 23, "onset_of_direct_absorption_at_1_per_μm_eV": 4.17, "onset_above_band_gap_eV": 1.14, "onset_of_direct_absorption_at_10_per_μm_eV": 4.96, "direct_absorption_at_589_nm_per_μm": 0, "efficiency_of_an_ideal_solar_cell_0.5_μm_thick_by_direct_absorption_percent": 0.4}, "ground_state": {"method": "r²SCAN", "program": "dft", "energy_above_hull_meV_per_atom": 65, "magnetic_order": "none"}, "notes_on_the_results": {"notes": ["Every transition is moved up by 0.57 eV, which makes the least direct gap 3.03 eV, as in HSE06. That is also its band gap.", "The transition across r²SCAN's least direct gap, at Γ, is weak: its Kane energy 2|p|²/m is 0.13 eV, as a mean over polarisations. The first transition at that point whose mean Kane energy is 1 eV or more lies 1.06 eV higher.", "Direct absorption that is under 1 per μm, but can still matter in a thick piece, begins at the least direct gap of 3.03 eV.", "Some polarisation reaches 1 per μm at 4.13 eV, and at 4.22 eV all of them do, a spread of 0.09 eV. The first polarisation lies at 34° from a and the last along b, 90° apart.", "Up to 10 eV, the mean ε₂, smoothed by 0.1 eV, has a peak of 11 at 7.1 eV.", "Sunlight (AM1.5G) offers 1.7 mA/cm² above the band gap of 3.03 eV, of which a film 500 nm thick on a mirror, with no reflection at its front, absorbs 0.2. With only the radiative loss of a perfect absorber with that gap, a film's efficiency would be 0.4%.", "The remaining notes are on the crystal's structure and ground state.", "The crystal lies 65 meV per atom above another structure of this formula, a measured one (COD 2310489) in space group Fd-3m."]}, "run_times": {"this_property": ["HSE06 single point with band energies (7 atoms, 72 k-points, bands at 5 k-points): 11 s on 16 vCPUs (Intel Xeon).", "r²SCAN single point with independent-particle optics (7 atoms, 120 k-points, 60-point k-mesh for the optics, 50 bands, k·p interpolation between the k-points): 65 s on 4 vCPUs (Intel Xeon).", "r²SCAN single point with independent-particle optics (7 atoms, 120 k-points, 1 k-point for the optics, 13 empty bands): 15 s on 4 vCPUs (Intel Xeon).", "Together these used 8.3 vCPU-minutes."]}}